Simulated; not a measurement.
{"formula": "Na2FeF6", "space_group": "I4/mmm", "property": "orbital make-up of the electronic states", "method": {"name": "r²SCAN+U (U = 2.5 eV on Fe), with Löwdin's projections of the states", "program": "our DFT code", "known_error": "In our tests on eleven compounds of Cr to Ni, VASP's U, which acts on other orbitals than our DFT code's, gave the d states 1 to 9 points more of the valence edge, in one made the lowest empty state another band's, and moved the d states' centre up by up to 0.4 eV and the anion's p down by up to 0.6 in the five where those were compared, while another choice of orbitals often changes a share by 10 to 60% of itself."}, "notes": ["Our DFT code projects the states on free atoms' orbitals, made orthogonal by Löwdin's method, and our own script averages over energy, so counts and shares are approximate.", "A shell's centre is the mean energy of the middle 80% of its filled states, over all its element's atoms, and its marks are the means around their 10% and 90% points. Its count includes its share of the bonds, so a formally empty shell has one too.", "What a shell has below the lowest energy that is counted, as in the 2s bands of N, O and F, is left out, so its count can be short.", "Energies are from the valence-band top, and states are counted down to −12 eV. A shell may have gaps between its marks, so its centre is a mean and needn't be a level. Weight in a distant band can pull a mark far out, and the centre too.", "The U lowers the filled states of the shell that it acts on and raises the empty ones, so these figures depend on its size.", "The shares of the highest filled and the lowest empty state are means over any states that are degenerate with them. Those within 0.3 eV can differ, since a flatter band nearby can outweigh that state.", "The rest of the states lies in shells that aren't named, such as most elements' outer s, or in no orbital, as between the atoms. Most metals' empty p shells aren't projected on, so their neighbours' counts and shares take in part of that weight.", "The remaining notes are on the crystal's structure and ground state.", "In our tests on five chlorides and bromides, the gap in r²SCAN with a U was up to 1.5 eV too narrow. We have tested no fluoride, whose gap may be several eV too narrow.", "r²SCAN+U can choose the wrong magnetic order, or give one to a crystal that really has none."], "caution": "The crystal's structure or ground state is in some doubt; see the notes after the results.", "values": {"filled_shells": {"Fe 3d": {"electrons_per_atom": 5.5, "centre_eV": -6.12, "lower_mark_eV": -7.4, "upper_mark_eV": -2.4}, "F 2p": {"electrons_per_atom": 5.6, "centre_eV": -2.97, "lower_mark_eV": -4.9, "upper_mark_eV": -1.8}}, "shares_within_0.3_eV_of_the_valence_band_top_percent": {"F 2p": 72, "Fe 3d": 26, "the rest": 1}, "shares_within_0.3_eV_of_the_conduction_band_bottom_percent": {"F 2p": 55, "Fe 3d": 42, "the rest": 3}, "shares_of_the_highest_filled_state_percent": {"F 2p": 73, "Fe 3d": 25, "the rest": 1}, "shares_of_the_lowest_empty_state_percent": {"F 2p": 52, "Fe 3d": 44, "the rest": 3}, "other_spins_edge_below_the_valence_band_top_eV": 1.43, "other_spins_edge_above_the_conduction_band_bottom_eV": 1.94, "top_and_bottom_have_opposite_spins": false}, "structure": {"cell": {"a": 5.617, "c": 7.061}, "sites": [["Na", "4d", 0, 0.5, 0.25], ["Fe", "2a", 0, 0, 0], ["F", "4e", 0, 0, 0.2477], ["F", "8h", 0.2355, 0.2355, 0]], "relaxed_in": "r²SCAN+U (U = 2.5 eV on Fe)", "starting_structure": "a calculated one from the Open Quantum Materials Database"}, "ground_state": {"method": "r²SCAN+U", "program": "our DFT code", "energy_above_hull_meV_per_atom": 81, "magnetic_order": "ferromagnetic", "kind_of_order_is_decided_in_this_method": false}, "notes_on_the_results": {"notes": ["The remaining notes are on the crystal's structure and ground state.", "Another structure of this formula, one built by analogy with a form of Li₂FeF₆, in space group C2, lies 79 meV per atom below the crystal.", "The magnetic order is undecided, since the lowest states are too close to rank with confidence.", "The gap depends on the order: in r²SCAN+U and on the same k-points, another state, with opposed spins and no net moment, has a gap that is 0.46 eV wider.", "The electrons with a U may settle in several states, and this is the lowest that a search found in this cell."]}, "run_times": {"this_property": ["Our DFT code, r²SCAN+U single point with density of states (9 atoms, 8×8×8 k-mesh, 14×14×14 k-mesh for the density of states, spin-polarised): 38 s on 16 vCPUs (Intel Xeon)."]}}